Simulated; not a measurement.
{"formula": "ErMn2O5", "space_group": "Pbam", "property": "surface energy and band edges", "of": {"face": "(0 1 0)", "terminations": ["Mn, with O at 0.70 Å beneath it as cut", "Er, with 2 O at 0.29 Å beneath it as cut"]}, "method": {"name": "r²SCAN+U (U = 1.7 eV on Mn) on a slab", "program": "our DFT code", "known_error": "Magnets with a gap are untested, and on ten faces of other crystals ionisation energies were on average 0.8 eV too low in r²SCAN and 0.4 eV off in HSE06, and up to 1.7 and 1.1 too low. No slab in those tests had a U."}, "notes": ["The slab was started in the crystal's magnetic order, and no other was tried at the face.", "The band edges are the crystal's own, and leave out the face's states in the gap, which either side may hold.", "The moments are sizes, for each element's outermost atoms, however deep those lie. Each is within a sphere whose radius is about 0.4 of its atom's shortest bond, so a change in that bond at the face changes the value by that alone.", "The cut breaks 9.8 Er–O (2.30 to 2.40 Å) and 9.8 Mn–O (1.91 Å) bonds per nm², for the two new faces together.", "The slab's two sides differ, so its energy and stress are their means, and any pair of numbers is in the order of the terminations.", "The band edges leave out the 4f levels of Er, which may really lie in the gap and set the ionisation energy or the affinity.", "The slab is bare and stoichiometric. A learned potential (PET-OMat) chose its cut and starting positions, from which r²SCAN+U relaxed it, with its middle held. A reconstruction may have been missed.", "The remaining notes are on the crystal's structure and ground state.", "Er is calculated as trivalent, with its 4f electrons held in the core, so their moment and levels are left out. Its PAW file is pslibrary's, regenerated with an added f projector that was set by agreement with VASP.", "In our tests on oxides, the gap in r²SCAN with a U missed measured ones by 0.5 eV on average, and was about as often too wide as too narrow.", "r²SCAN+U can choose the wrong magnetic order, or give one to a crystal that really has none."], "caution": "Some of these results are doubtful; see the notes after them.", "values": {"mean_surface_energy_J_per_m2": 1.75, "ionisation_energy_eV": [5.57, 4.65], "electron_affinity_eV": [3.84, 2.92], "empty_surface_states_below_conduction_bottom_eV": 0.92, "mean_tensile_surface_stress_averaged_over_directions_N_per_m": 0.6, "outer_atoms_move_out_from_slab_middle_A": [{"Mn": -0.62}, {"Er": -0.25}], "moment_within_spheres_of_topmost_atoms_μB": [{"Mn": 3.11}, {"Mn": 3.21}], "their_moment_within_spheres_in_the_crystal_μB": [{"Mn": 3.26}, {"Mn": 3.26}]}, "structure": {"cell": {"a": 7.182, "b": 8.44, "c": 5.674}, "sites": [["Er", "4g", 0.1361, 0.3291, 0], ["Mn", "4e", 0, 0, 0.2538], ["Mn", "4h", 0.0862, 0.6514, 0.5], ["O", "4f", 0, 0.5, 0.2692], ["O", "4g", 0.1642, 0.0573, 0], ["O", "4h", 0.1509, 0.0693, 0.5], ["O", "8i", 0.1078, 0.7939, 0.2405]], "relaxed_in": "r²SCAN+U (U = 1.7 eV on Mn)", "starting_structure": "a measured one from the Crystallography Open Database", "slab": {"atoms": 128, "thickness_A": 33.8, "surface_cell": {"a": 5.67, "b": 7.18, "gamma": 90.0}}}, "ground_state": {"method": "r²SCAN+U", "program": "our DFT code", "energy_above_hull_meV_per_atom": 0, "magnetic_order_without_4f_moments": "antiferromagnetic"}, "notes_on_the_results": {"notes": ["Relaxing moves Mn atoms by up to 1.1 Å, so the values are of a face that has rearranged, and may no longer end as it was cut.", "A calculation of the band edges in HSE06 failed.", "In the slab's middle, the orbitals that have a U started from the crystal's own filling. Near its faces they went on from a thinner slab's, which had started from that too. The free atoms were slightly shaken. Some or all of the outer Mn ions ended in another filling than the crystal's. The outer ions' other fillings weren't searched, and one may lie lower.", "Another cut of this face, which the learned potential puts about as low or lower, wasn't calculated to the end or failed a check."]}, "run_times": {"this_property": ["The learned potential PET-OMat, first guess at the structure, which DFT may not use (64 atoms): 11 s on 4 vCPUs (AMD EPYC).", "The learned potential PET-OMat, screening and relaxations of candidate slabs, 5 runs: from 9 s (at most 96 atoms) to 14 min (at most 200 atoms, 8 faces) on 16 vCPUs, summing to 22 min.", "Our DFT code, r²SCAN+U relaxation in a fixed cell, 13 runs (spin-polarised): from 86 s (64 atoms, 20 k-points, 6 steps) to 21 min (128 atoms, 14 k-points, cell with vacuum, 3 steps) on 16 vCPUs, summing to 97 min.", "Our DFT code, r²SCAN+U relaxation in a fixed cell, 2 runs (spin-polarised, 7 steps): 13 min (192 atoms, 14 k-points, cell with vacuum) and 19 min (64 atoms, 360 k-points) on 32 vCPUs.", "Our DFT code, r²SCAN+U single point, 22 runs (spin-polarised): from 40 s (64 atoms, 24 k-points) to 12 min (192 atoms, 8 k-points, cell with vacuum) on 16 vCPUs, summing to 1.7 h.", "Our DFT code, r²SCAN+U single point, 7 runs (spin-polarised, cell with vacuum): from 13 min (128 atoms, 30 k-points) to 52 min (192 atoms, 30 k-points) on 32 vCPUs, summing to 3.7 h.", "Our DFT code, r²SCAN+U single point with band energies, 4 runs (spin-polarised): from 38 s (64 atoms, 12 k-points, bands at 1 k-point) to 40 min (192 atoms, 8 k-points, bands at 22 k-points, cell with vacuum) on 16 vCPUs, summing to 65 min.", "Our DFT code, r²SCAN+U single point with band energies (192 atoms, 30 k-points, bands at 14 k-points, spin-polarised, cell with vacuum): 45 min on 32 vCPUs (Intel Xeon).", "Our DFT code, HSE06 single point with band energies (64 atoms, 8 k-points, bands at 3 k-points, spin-polarised): 13 min on 32 vCPUs (AMD EPYC).", "Our DFT code, HSE06 single point, 3 runs (128 atoms, spin-polarised, cell with vacuum): from 3.2 h (3 k-points) to 6.3 h (4 k-points) on 32 vCPUs, summing to 13 h.", "Our DFT code, HSE06 single point, unfinished (64 atoms, 9 k-points, spin-polarised, cell with vacuum): 20 h on 16 vCPUs (Intel Xeon).", "Together these used 980 vCPU-hours.", "These runs were for 6 cuts of its faces together."]}}